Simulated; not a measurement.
{"formula": "Tl5Sn3Br12", "space_group": "P-62m", "property": "Mössbauer parameters", "of": {"nucleus": "119Sn"}, "method": {"name": "r²SCAN+rVV10", "program": "dft", "known_error": "In our tests its isomer shifts missed 27 measured ones by 0.12 mm/s on average, and its splittings were typically a quarter off, and too large for tin(II)."}, "notes": ["The parameters are for atoms at rest. Velocities are for the γ ray of 23.87 keV. The splitting has the sign of eQVzz, for the excited level's tabulated quadrupole moment Q of −132 mb (Stone, IAEA, INDC(NDS)-0833, 2021).", "The isomer shift is against CaSnO₃ or SnO₂, from the density at the nucleus by a straight line that is fitted to the measured shifts of 27 sites. How well it ranks similar crystals hasn't been tested.", "Spin–orbit coupling is left out, which can move the gradients at and beside Tl and Sn. In our tests it moved some heavy elements' by next to nothing, and Bi's in Bi₂Se₃ by over half.", "Where the asymmetry is near 1, the signs and Vzz's axis say little."], "caution": "The crystal's structure or ground state is in some doubt; see the notes after the results.", "structure": {"cell": {"a": 13.341, "c": 4.402}, "sites": [["Tl", "2c", "1/3", "2/3", 0], ["Tl", "3f", 0.287, 0, 0], ["Sn", "3g", 0.6728, 0, 0.5], ["Br", "3f", 0.53, 0, 0], ["Br", "3f", 0.8207, 0, 0], ["Br", "6k", 0.2007, 0.4512, 0.5]], "relaxed_in": "r²SCAN+rVV10", "starting_structure": "a calculated one from the Alexandria database"}, "values": {"sites": {"Sn": {"isomer_shift_mm_per_s": 3.85, "quadrupole_splitting_mm_per_s": -0.32, "Vzz_1e21_V_per_m2": 3.41, "asymmetry": 0.86, "Vzz_axis": "at right angles to c"}}}, "ground_state": {"method": "r²SCAN+rVV10", "program": "dft", "energy_above_hull_meV_per_atom": 47, "magnetic_order": "none"}, "notes_on_the_results": {"notes": ["By Löwdin's projections, Sn's valence shell holds 1.87 s and 1.50 p electrons, of which the p orbital along the axis of Vzz holds 0.47 electrons, and the two across it 0.51 each on average. These counts move charge from anions to cations, so they compare only between sites with like neighbours, and to about 0.03 electron. In our tests an imbalance of under 0.2 electron followed the gradient poorly. In a few test crystals an s electron was worth about +3.6 mm/s of shift, and a p electron −0.4.", "The remaining notes are on the crystal's structure and ground state.", "In our runs, under 1% of the halogen-rich crystals that began from a measured structure were metals without moments. So the real crystal may distort, split its valences or take moments, and have a gap, though HSE06 seldom opened one in such a metal's own structure."]}, "run_times": {"this_property": ["r²SCAN+rVV10 single point with electric field gradients, 2 runs (20 atoms): 23 s (176 k-points) and 79 s (375 k-points) on 16 vCPUs.", "r²SCAN+rVV10 single point (20 atoms, 176 k-points): 57 s on 16 vCPUs (Intel Xeon).", "Together these used 42 vCPU-minutes."]}}